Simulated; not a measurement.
{"formula": "CdCON2H4Cl2", "space_group": "P-1", "property": "point defect", "of": {"defect": "Cr on Cd's site"}, "method": {"name": "r²SCAN+rVV10 supercell at one k-point, searched from several starting structures in PBEsol, corrected for its size, and set against HSE06's band edges", "program": "VASP 6.6.1, with our DFT code for the band edges and the permittivity, and pydefect 0.10.1 for the correction", "known_error": "Twenty-nine levels of Ti to Cu, nearly all in tetrahedral semiconductors, were 0.2 eV from measured ones on average, but both in gaps of over 3.5 eV were 0.8 too high; formation energies were 0.5 eV off for Schottky and Frenkel pairs, nearly all in halides, and a like calculation of neutral oxygen vacancies was 0.8 eV off."}, "notes": ["Charges from +4 to −4 were calculated, in a supercell of 88 atoms whose images lie 10.4 Å apart. There, at one mean-value k-point, away from Γ, VASP relaxed 46 defect structures with PBEsol, and then, with r²SCAN+rVV10, the best at each charge that the defect held. A relaxation stops, often at its first step in the second functional, once it is predicted to gain under 4 meV more in the first or 8 meV in the second, and that gain is counted. One that runs out of steps may have up to 50 meV left. The size correction (after Kumagai and Oba) uses a static permittivity of 4.6 to 6.9 by axis.", "Only the nearest neighbours are listed, so longer bonds may be left out.", "The remaining notes are on the crystal's structure and ground state.", "The gap in r²SCAN+rVV10 is typically 20 to 30% too narrow, by our tests."], "caution": "Some of these results are doubtful; see the notes after them.", "values": {"stable_charges": null, "transition_levels": null, "formation_energy_with_fermi_level_at_valence_band_top_eV": null, "formation_energy_with_fermi_level_in_mid_gap_eV": null}, "structure": {"cell": {"a": 3.739, "b": 8.072, "c": 9.648, "alpha": 76.63, "beta": 85.81, "gamma": 83.45}, "sites": [["Cd", "2i", 0.2633, 0.3823, 0.1828], ["C", "2i", 0.3221, 0.9713, 0.3135], ["O", "2i", 0.2145, 0.1228, 0.3245], ["N", "2i", 0.2288, 0.8386, 0.4151], ["N", "2i", 0.4802, 0.0613, 0.8011], ["H", "2i", 0.0828, 0.8579, 0.5041], ["H", "2i", 0.3343, 0.7182, 0.4134], ["H", "2i", 0.3727, 0.182, 0.801], ["H", "2i", 0.3698, 0.964, 0.8697], ["Cl", "2i", 0.19, 0.695, 0.9894], ["Cl", "2i", 0.2933, 0.5015, 0.6816]], "relaxed_in": "r²SCAN+rVV10", "starting_structure": "a measured one from the Crystallography Open Database"}, "ground_state": {"method": "r²SCAN+rVV10", "program": "our DFT code", "energy_above_hull_meV_per_atom": 11, "magnetic_order": "none"}, "notes_on_the_results": {"notes": ["The band edges are HSE06's, by our DFT code, 5.3 eV apart. Aligned by the mean electrostatic potential, HSE06's valence-band top lies 0.66 eV below r²SCAN+rVV10's, and its conduction-band bottom 0.32 eV above r²SCAN+rVV10's, whose gap is 4.28 eV with the supercell's settings. Unless it is said below, a deep level stays put while those edges move, so its depth changes by that edge's shift.", "The defect's levels aren't settled, since at a charge of +4, +3 and +2 a run didn't finish or didn't settle, and at a charge of −2 and −3 the whole cell rearranged. Started from the same rearrangement, the perfect supercell gains nothing that matters in PBEsol, so the rearrangement is the defect's own, and reaches too far for this cell.", "The study goes on without counting those runs of the defect, so none of the numbers below is settled. That leaves no calculated state at a charge of +4, +3, +2, −2 and −3, though one there may be stable. It may lie far lower, so any formation energy below may be far too high, and any charge beyond those that were calculated is a guess. As the Fermi level rises through the gap, the defect's charge goes from +1 to 0, then −1. (+1/0) lies 2.73 eV above the valence-band top and 2.53 eV below the conduction-band bottom. (0/−1) lies 5.10 eV above the valence-band top and 0.15 eV below the conduction-band bottom.", "At a charge of +1, with three unpaired electrons and 96% of the atoms' spin on one Cr, it has 1 O at 1.97 Å and 5 Cl at 2.31 to 2.44 Å, where Cd had 1 O at 2.24 Å and 5 Cl at 2.57 to 2.77 Å. At a charge of 0, with four unpaired electrons and 97% of the atoms' spin on one Cr, it has 1 O at 2.02 Å and 4 Cl at 2.40 to 2.61 Å, where Cd had 1 O at 2.24 Å and 5 Cl at 2.57 to 2.77 Å (of which 1 Cl is now 2.85 Å away). At a charge of −1, with three unpaired electrons and 83% of the atoms' spin on one Cr, it has 1 O at 2.01 Å and 4 Cl at 2.41 to 2.66 Å, where Cd had 1 O at 2.24 Å and 5 Cl at 2.57 to 2.77 Å (of which 1 Cl is now 2.86 Å away).", "Formation energy, not settled: 1.68 eV with the Fermi level in mid-gap (−0.95 eV at the valence-band top and 1.62 eV at the conduction-band bottom), with chemical potentials, counted from the elements at 0 K, of −2.81 eV for Cr and −0.91 eV for Cd, in equilibrium with elemental C, solid CdCO₃ from the Materials Project, solid NH₄Cl from the Materials Project, solid Cd(NH₃)₂Cl₂ from the Materials Project, solid NH₄CdCl₃ from the Materials Project and solid Cr₂O₃ from the Materials Project. By these energies the crystal can't form from Cl₂, H₂, N₂ and O₂ at 1000 K and 1 bar (−1.20 eV for Cl, −0.71 eV for H, −1.03 eV for N and −1.10 eV for O), so, of the growths that its competing phases allow, the one that needs the least of those gases is taken, whether or not it is the best. Where the energy is below zero, the defect would form until it had moved the Fermi level. These energies put the crystal 8 meV per atom above its competing phases of other formulas, which is within the functional's error, so it is taken as level with them, which narrows the chemical potentials' range or fixes them.", "At a charge of 0 the defect can capture a hole from the valence-band top, which frees 2.73 eV. Its luminescence isn't settled, since its levels aren't, so these numbers are only for information. The atoms then move, by 4.3 amu^½ Å in mass-weighted distance, and give 1.26 eV to phonons, so the emission peaks at 1.47 eV. Of that relaxation, 0.34 eV is the correction for the cell's size, mostly for the ions' polarisation beyond it. The motion and its forces are only those within the cell. By the forces that set off that motion, the phonons' mean energy is 43 meV, and so the Huang–Rhys factor is 30. That makes the band 0.54 eV wide at half its height in the cold, and 0.66 eV at 300 K. The two states' parabolas cross 0.43 eV up, which is the classical barrier to capture without light. Any error in HSE06's gap passes into these energies.", "At a charge of +4, +3, +2, −1, −2, −3 and −4 at least one starting structure didn't settle, or rearranged the whole cell, and is left out. Where Cr has a partly filled d or f shell, its levels are less sure, since r²SCAN misplaces such a shell. The spin isn't settled, since with five unpaired electrons the charge of −1 lies only about 0.02 eV higher than with three.", "These further numbers aren't settled. States at a charge of −2 and −3 aren't counted, since the whole cell rearranged. If they are counted, then by r²SCAN+rVV10's own states, at +2, +1, 0, −1, −2 and −3, (0/−2) lies 0.47 eV below the conduction-band bottom, and the uncounted state at a charge of −3 misses being stable by 1.61 eV."]}, "run_times": {"this_property": ["Our DFT code, r²SCAN single point (22 atoms, 36 k-points): 17 s on 4 vCPUs (AMD EPYC).", "Our DFT code, r²SCAN single point (22 atoms, 144 k-points): 12 s on 16 vCPUs (AMD EPYC).", "Our DFT code, r²SCAN single point with band energies, 2 runs (22 atoms, 36 k-points): 7 s (bands at 29 k-points) and 14 s (bands at 131 k-points) on 16 vCPUs (AMD EPYC).", "Our DFT code, HSE06 single point with band energies (22 atoms, 20 k-points, bands at 2 k-points): 46 s on 16 vCPUs (AMD EPYC).", "Our DFT code, r²SCAN single point with band energies (22 atoms, 96 k-points, bands at 4 k-points): 9 s on 16 vCPUs (AMD EPYC).", "Our DFT code, r²SCAN DFPT Γ-point phonons, permittivity and Born charges with their ground state (22 atoms, 36 k-points, further k-points of its own for the field's response): 41 s on 16 vCPUs (AMD EPYC).", "pydefect, finite-size charge corrections, 43 runs: 2 to 4 s each on 4 vCPUs, summing to 1.8 min.", "Its runs, timed or not, include those on the perfect crystal, and any on an element, but not those behind its hull of competing phases."]}}